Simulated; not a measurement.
{"formula": "TiTaCAs", "space_group": "P-3m1", "property": "orbital make-up of the electronic states", "method": {"name": "r²SCAN, with Löwdin's projections of the states", "program": "our DFT code", "known_error": "In our tests on 61 crystals, our DFT code and VASP agreed within 0.05 eV on a centre and 1 point on a share nine times in ten, but another choice of orbitals often changes a share by 10 to 60% of itself, and typically moves a centre by 0.1 eV, or by 0.3 for an early metal's d and 0.7 for a metal's p."}, "notes": ["Our DFT code projects the states on free atoms' orbitals, made orthogonal by Löwdin's method, and our own script averages over energy, so counts and shares are approximate.", "A shell's centre is the mean energy of the middle 80% of its filled states, over all its element's atoms, and its marks are the means around their 10% and 90% points. Its count includes its share of the bonds, so a formally empty shell has one too.", "Energies are from the Fermi level, and states are counted down to −17 eV. A shell may have gaps between its marks, so its centre is a mean and needn't be a level. Weight in a distant band can pull a mark far out, and the centre too.", "Densities of states are of both spins, and are converged to about 5%, except beside narrow peaks and in dips. Those at the Fermi level are averaged over about 0.1 eV, so beside a steep edge they take in its tail.", "The rest of the states lies in shells that aren't named, such as most elements' outer s, or in no orbital, as between the atoms. Most metals' empty p shells aren't projected on, so their neighbours' counts and shares take in part of that weight.", "These states are calculated without spin–orbit coupling, which would split Ta 5d."], "values": {"filled_shells": {"Ti 3d": {"electrons_per_atom": 2.8, "centre_eV": -2.72, "lower_mark_eV": -7.3, "upper_mark_eV": -0.6}, "Ta 5d": {"electrons_per_atom": 3.9, "centre_eV": null, "lower_mark_eV": null, "upper_mark_eV": -0.9}, "C 2p": {"electrons_per_atom": 3.4, "centre_eV": -4.26, "lower_mark_eV": -6.5, "upper_mark_eV": -2.5}, "As 4s": {"electrons_per_atom": 1.6, "centre_eV": -11.81, "lower_mark_eV": -13.2, "upper_mark_eV": -8.3}, "As 4p": {"electrons_per_atom": 3.7, "centre_eV": -3.87, "lower_mark_eV": -6.4, "upper_mark_eV": -1.3}}, "states_at_the_fermi_level_per_eV_per_atom": 0.18, "mean_states_per_eV_per_atom_in_ranges_from_the_fermi_level": {"−1.5 to 0 eV": 0.39, "−0.3 to 0 eV": 0.13, "0 to 0.3 eV": 0.3, "0 to 1.5 eV": 0.4}, "shares_at_the_fermi_level_percent": {"Ti 3d": 59, "Ta 5d": 25, "As 4p": 8, "C 2p": 4, "As 4s": 1, "the rest": 3}, "states_at_the_fermi_level_per_eV_per_atom_of_its_element": {"Ti 3d": 0.44, "Ta 5d": 0.18, "C 2p": 0.03, "As 4s": 0.006, "As 4p": 0.06}}, "structure": {"cell": {"a": 3.278, "c": 11.803}, "sites": [["Ti", "2d", "1/3", "2/3", 0.0941], ["Ta", "2d", "1/3", "2/3", 0.4029], ["C", "1a", 0, 0, 0], ["C", "1b", 0, 0, 0.5], ["As", "2d", "1/3", "2/3", 0.7531]], "relaxed_in": "r²SCAN", "starting_structure": "a calculated one from the Open Quantum Materials Database"}, "ground_state": {"method": "r²SCAN", "program": "our DFT code", "energy_above_hull_meV_per_atom": 25, "magnetic_order": "none"}, "notes_on_the_results": {"notes": ["Part of Ta 5d lies far down, among the s bands, which pull its lower mark down to −9.8 eV, and can pull its centre too, which comes out at −4.05 eV, so neither is given as a value.", "Within 1.5 eV of the Fermi level the density of states, per eV and atom and averaged over about 0.1 eV, is highest (0.67) at the upper end of that range. Within 1.5 eV of the Fermi level it is lowest (0.12) at −0.15 eV.", "The remaining notes are on the crystal's structure and ground state.", "The crystal lies 25 meV per atom above another structure of this formula, one from OQMD in space group P6_3mc."]}, "run_times": {"this_property": ["Our DFT code, r²SCAN single point with density of states (8 atoms, 432 k-points, 3,174-point k-mesh for the density of states): 18 s on 16 vCPUs (Intel Xeon)."]}}